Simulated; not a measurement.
{"formula": "Ag3P11", "space_group": "Cm", "property": "point defect", "of": {"defect": "Se on P's site", "site": ["P", "2a", 0.8104, 0, 0.0399]}, "method": {"name": "r²SCAN supercell at one k-point, searched from several starting structures in PBEsol, corrected for its size, and set against HSE06's band edges", "program": "VASP 6.6.1, with our DFT code for the band edges and the permittivity, and pydefect 0.10.1 for the correction"}, "caution": "Some of these results are doubtful; see the notes after them.", "structure": {"cell": {"a": 13.049, "b": 7.587, "c": 6.637, "beta": 118.92}, "sites": [["Ag", "2a", 0, 0, 0], ["Ag", "2a", 0.2921, 0, 0.0269], ["Ag", "2a", 0.589, 0, 0.7982], ["P", "2a", 0.0832, 0, 0.7245], ["P", "2a", 0.4917, 0, 0.0485], ["P", "2a", 0.8104, 0, 0.0399], ["P", "4b", 0.0209, 0.2443, 0.5272], ["P", "4b", 0.0802, 0.2713, 0.2622], ["P", "4b", 0.2627, 0.3507, 0.498], ["P", "4b", 0.3333, 0.2775, 0.2676]], "relaxed_in": "r²SCAN", "starting_structure": "a measured one from the Crystallography Open Database"}, "values": {"host_band_gap_eV": 1.45, "stable_charges": [1, 0, -1], "transition_levels": [{"charges": "+1/0", "above_valence_band_eV": 0.91, "below_conduction_band_eV": 0.53}, {"charges": "0/-1", "above_valence_band_eV": 1.04, "below_conduction_band_eV": 0.41}], "formation_energy_with_fermi_level_at_valence_band_top_eV": {"+1": 0.14, "0": 1.05, "-1": 2.09, "-2": 4.04, "-3": 5.57}, "formation_energy_with_fermi_level_in_mid_gap_eV": 0.86, "growth_for_these_energies": {"favours_the_defect": "most", "chemical_potentials_from_elements_at_0_K_eV": {"Se": -0.2, "P": -0.02}, "in_equilibrium_with": ["solid AgP₁₀ (structure by analogy)", "solid Ag₂PSe₃ from the Materials Project"]}, "unpaired_electrons": {"+1": 0, "0": 1, "-1": 0}, "capture_of_a_carrier": {"charge_before": 0, "captures": "hole", "zero_phonon_line_eV": 0.91, "relaxation_energy_eV": 0.47, "mean_phonon_energy_meV": 20, "huang_rhys_factor": 23.1, "classical_barrier_to_nonradiative_capture_eV": 0.11, "emission_peak_if_radiative_eV": 0.45, "emission_width_at_300_K_eV": 0.37}}, "ground_state": {"method": "r²SCAN", "program": "our DFT code", "energy_above_hull_meV_per_atom": 0, "magnetic_order": "none"}, "notes_on_the_results": {"notes": ["Charges from +1 to −3 were calculated, in a supercell of 56 atoms whose images lie 10.1 Å apart. There, at one mean-value k-point, away from Γ, VASP relaxed 21 defect structures with PBEsol, and then, with r²SCAN, the best at each charge that the defect held. A relaxation stops, often at its first step in the second functional, once it is predicted to gain under 4 meV more in the first or 8 meV in the second, and that gain is counted. One that runs out of steps may have up to 50 meV left. The size correction (after Kumagai and Oba) uses a static permittivity of 10.5 to 11.4 by axis. Of three sites it is on the one that is lowest at a charge of +1, by 0.08 and 0.73 eV in PBEsol. Its other charges were started only there, and on another site its levels may differ. Of the seven sites that P has, only three were calculated.", "Aligned by the mean electrostatic potential, HSE06's valence-band top lies 0.31 eV below r²SCAN's, and its conduction-band bottom 0.16 eV above r²SCAN's, whose gap is 0.98 eV with the supercell's settings. Unless it is said below, a deep level stays put while those edges move, so its depth changes by that edge's shift.", "At a charge of +1, it has 2 P at 2.30 Å and 1 Ag at 2.80 Å, where P had 2 P at 2.19 Å and 2 Ag at 2.54 to 2.61 Å (of which 1 Ag is now 3.28 Å away). At a charge of 0, with one unpaired electron and 70% of the atoms' spin on one P and one Se, it has 1 P at 2.24 Å and 1 Ag at 2.72 Å, where P had 2 P at 2.19 Å and 2 Ag at 2.54 to 2.61 Å (of which 1 Ag is now 3.06 Å away and 1 P is now 2.76 Å away), and lies 0.3 Å off the site. At a charge of −1, it has 1 P at 2.23 Å and 1 Ag at 2.69 Å, where P had 2 P at 2.19 Å and 2 Ag at 2.54 to 2.61 Å (of which 1 Ag is now 2.87 Å away and 1 P is now 3.36 Å away), and lies 0.3 Å off the site, and one P atom has moved 0.9 Å away from the defect's site.", "At a charge of −3 it or the atoms near it can rearrange, but the best such structure that was found misses being stable by 0.59 eV where it comes nearest: it has 1 P at 2.29 Å and 1 Ag at 2.66 Å, where P had 2 P at 2.19 Å and 2 Ag at 2.54 to 2.61 Å (of which 1 Ag is now 2.88 Å away and 2 P are now 3.00 to 3.32 Å away), and lies 1.2 Å off the site.", "At a charge of 0 the defect can capture a hole from the valence-band top, which frees 0.91 eV. The atoms then move, by 3.5 amu^½ Å in mass-weighted distance, and give 0.47 eV to phonons, so the emission peaks at 0.45 eV. By the forces that set off that motion, the phonons' mean energy is 20 meV, and so the Huang–Rhys factor is 23. That makes the band 0.23 eV wide at half its height in the cold, and 0.37 eV at 300 K. The two states' parabolas cross 0.11 eV up, which is the classical barrier to capture without light. Any error in HSE06's gap passes into these energies. Stiff modes rule the phonons' mean energy, so the Huang–Rhys factor is a lower bound. In our tests in GaN, this method's emission peaks were 0.15 to 0.9 eV too low.", "At a charge of −2, where it isn't stable, the last carriers may be the band's own, which only so small a cell holds near the defect. The charge 0 is stable by only 0.06 eV, which is within this method's error, so it may not be stable at all. Only the nearest neighbours are listed, so longer bonds may be left out.", "The remaining notes are on the crystal's structure and ground state.", "At its size, the gap in r²SCAN is typically 20 to 40% too narrow, by our tests, and can be under half the real one."], "on_the_method": {"known_error": "Twenty donors' levels were 0.15 eV from measured ones on average, but the seven deeper than 0.1 eV were 0.4 off and the worst 1.4; formation energies were 0.5 eV off for Schottky and Frenkel pairs, nearly all in halides, and a like calculation of neutral oxygen vacancies was 0.8 eV off."}}, "run_times": {"this_property": ["Our DFT code, r²SCAN single point (14 atoms, 30 k-points): 5 s on 4 vCPUs (AMD EPYC).", "Our DFT code, HSE06 single point with band energies (14 atoms, 48 k-points, bands at 2 k-points): 5.2 min on 16 vCPUs (Intel Xeon).", "Our DFT code, r²SCAN single point with band energies (14 atoms, 75 k-points, bands at 4 k-points): 10 s on 4 vCPUs (AMD EPYC).", "Our DFT code, r²SCAN DFPT Γ-point phonons, permittivity and Born charges with their ground state (14 atoms, 75 k-points, further k-points of its own for the field's response): 99 s on 16 vCPUs (AMD EPYC).", "pydefect, finite-size charge corrections, 24 runs: 2 to 3 s each on 4 vCPUs, summing to 58 s.", "Its runs, timed or not, include those on the perfect crystal, and any on an element, but not those behind its hull of competing phases."]}}